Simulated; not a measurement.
{"formula": "MgMn2Ge4O12", "space_group": "C2", "property": "a calculation that gave no result", "of": {"calculation": "magnetocrystalline anisotropy", "settings": {"functional": "r2SCAN", "self-consistent": false}}, "method": {"name": "magnetocrystalline anisotropy, for the crystal as relaxed in r²SCAN+U (U = 1.7 eV on Mn)", "program": "dft"}, "notes": ["The remaining notes are on the crystal's structure and ground state.", "In our tests on oxides, the gap in r²SCAN with a U missed measured ones by 0.5 eV on average, and was about as often too wide as too narrow.", "r²SCAN+U can choose the wrong magnetic order, or give one to a crystal that really has none."], "caution": "The crystal's structure or ground state is in some doubt; see the notes after the results.", "structure": {"cell": {"a": 9.841, "b": 8.628, "c": 5.644, "beta": 108.42}, "sites": [["Mg", "2a", 0, -0.0014, 0], ["Mn", "2a", 0, 0.3647, 0], ["Mn", "2b", 0, 0.1934, 0.5], ["Ge", "4c", 0.1993, 0.6846, 0.9763], ["Ge", "4c", 0.2041, 0.8681, 0.4884], ["O", "4c", 0.1106, 0.3543, 0.4105], ["O", "4c", 0.112, 0.185, 0.9217], ["O", "4c", 0.121, 0.0473, 0.4079], ["O", "4c", 0.1259, 0.7736, 0.6866], ["O", "4c", 0.1332, 0.8041, 0.1703], ["O", "4c", 0.1492, 0.4954, 0.9884]], "relaxed_in": "r²SCAN+U (U = 1.7 eV on Mn)", "starting_structure": "a calculated one from the Materials Project"}, "ground_state": {"method": "r²SCAN+U", "program": "dft", "energy_above_hull_meV_per_atom": 65, "magnetic_order": "ferromagnetic", "kind_of_order_is_decided_in_this_method": false}, "notes_on_the_results": {"notes": ["The anisotropy is not settled, since second variation comes out unstable, and self-consistent runs alone aren't made for an order of so low a symmetry. The finest k-mesh has 75 points, with a smearing of 0.05 eV. An unstable response may be the method's fault, or the calculated collinear order may be no minimum.", "The remaining notes are on the crystal's structure and ground state.", "The magnetic order is undecided, since the lowest states are too close to rank with confidence.", "The gap depends on the order: in r²SCAN+U and on the same k-points, another state, with opposed spins and no net moment, has a gap that is 0.07 eV wider."]}, "run_times": {"this_calculation": ["r²SCAN single point with force-theorem magnetic anisotropy, stopped by an error, 3 runs (19 atoms, 45 k-points, spin-polarised): 44 to 66 s each on 16 vCPUs (AMD EPYC), summing to 2.6 min.", "r²SCAN single point (19 atoms, 45 k-points, spin-polarised): 56 s on 4 vCPUs (AMD EPYC).", "r²SCAN single point (19 atoms, 75 k-points, spin-polarised): 28 s on 16 vCPUs (AMD EPYC).", "pymatgen, Ewald sums of magnetic dipoles: 1 s on 4 vCPUs (AMD EPYC).", "Together these used 54 vCPU-minutes."]}}